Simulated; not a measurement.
{"formula": "Y2Pd5Ga4", "space_group": "Fmmm", "property": "optical response and colour of a metal", "method": {"name": "r²SCAN", "program": "dft", "known_error": "In our tests on 21 metals, its reflectance near 633 nm missed the measured one by 4 percentage points in the median, but by 19 to 28 in copper, TiN and AuAl₂, and in an earlier test by 38 in VN."}, "notes": ["The spectrum is that of independent particles, without local fields or spin–orbit coupling. The free electrons' damping isn't calculated, but taken as 0.1 eV. The transitions between bands are smeared by 0.1 eV, and their lifetimes, which would smooth peaks and dips, are left out.", "A reflectance is a flat surface's at normal incidence, and the colour is that of its mirror reflection in daylight. They and ε are means over polarisations. The film is free-standing and has that mean ε, and the sunlight is AM1.5G. The sphere is far smaller than the wavelength, and a value for a range is a mean over photon energy. The dip is the lowest clear local minimum from 390 to 750 nm, and its place is only rough.", "The lowest plasmon is taken as the first energy at which ε₁ rises through zero with an ε₂ under 2, or under 5 if that zero is sharp. The strongest peak of energy loss can lie far higher. Over 8 eV ε₁ often grazes zero, so the plasmon can be many eV wide, and another zero could have counted. Its energy hasn't been tested against measurement."], "structure": {"cell": {"a": 5.602, "b": 9.466, "c": 15.252}, "sites": [["Y", "8i", 0, 0, 0.3709], ["Pd", "4a", 0, 0, 0], ["Pd", "8e", 0.25, 0.25, 0], ["Pd", "8f", 0.25, 0.25, 0.25], ["Ga", "16m", 0, 0.1539, 0.1306]], "relaxed_in": "r²SCAN", "starting_structure": "a calculated one from the Alexandria database"}, "values": {"unscreened_plasma_energy_of_free_electrons_eV": 3.71, "least_unscreened_plasma_energy_over_polarisations_eV": 2.93, "polarisation_of_plasmon_and_onset": "along c", "lowest_plasmon_eV": 13.04, "interband_onset_eV": null, "reflectance_percent": {"450 nm": 38, "550 nm": 50, "633 nm": 59, "650 nm": 59}, "permittivity_at_633_nm": {"ε1": -5.4, "ε2": 12}, "dip_in_reflectance": {"wavelength_nm": 440, "reflectance_percent": 38}, "interband_ε2": {"0.5 eV": 99, "0.75 eV": 62, "1 eV": 26, "1.25 eV": 19, "1.5 eV": 16, "2 eV": 11, "3 eV": 10, "5 eV": 6.3}, "plasmonic_quality_−ε1/ε2_at_633_nm": 0.47, "colour_CIELAB": {"L*": 76, "a*": 3, "b*": 13, "C*": 13}, "sunlight_absorbed_by_an_opaque_piece_percent": 40, "daylight_through_a_10_nm_film_percent": 41, "width_of_hyperbolic_range_eV": 0.0, "absorption_of_a_small_sphere_in_water_um2_per_um3": {"400 to 700 nm": 22, "700 to 1350 nm": 6.0}, "mean_interband_ε2_from_800_to_2500_nm": 40}, "ground_state": {"method": "r²SCAN", "program": "dft", "energy_above_hull_meV_per_atom": 100, "magnetic_order": "none"}, "notes_on_the_results": {"notes": ["The free electrons' plasma energy is 3.71 eV (3.1 along a, 2.9 along b and 4.8 along c). The plasmon is given for light polarised along c, where the crystal conducts best. That polarisation's ε₁ first rises through zero at 2.87 eV, but with an ε₂ of 7.8 that is too damped to count as a plasmon. The lowest zero that is sharp, or has little loss, is the plasmon at 13.04 eV.", "Up to 8 eV, the mean ε₂ of the transitions between bands has a local peak of 11 at 3.2 eV. For light polarised along c, the ε₂ of the transitions between bands is already over 1 at 0.3 eV, the lowest energy that is looked at, so no onset is given. A clear window, in which it stays under 1 just above the plasmon, is looked for only where the plasmon lies under 5 eV.", "At 633 nm, by axis, ε is −1.2 + 13i along a, −2.4 + 14i along b and −13 + 8.1i along c. Depending on the polarisation, it reflects 48% along a, 52% along b and 76% along c, a contrast of 28 points.", "The absorption of a small sphere of it in water has no strong, clear peak between 0.5 and 5 eV, but rises to 72 μm² per μm³ by 5 eV. The sphere's plasmon needs ε₁ near −3.5 and a small ε₂.", "From 3.34 eV to 4.39 eV, ε₁ is negative for one polarisation and positive for another, and that is the widest of several such stretches. But to count as hyperbolic it has to be larger in size than ε₂ in both, and no such range is 0.05 eV wide. Within that stretch it comes nearest at 4.12 eV, where ε is −0.78 + 7.7i along a, 1.0 + 8.0i along b and −4.1 + 9.6i along c."]}, "run_times": {"this_property": ["r²SCAN single point with independent-particle optics (11 atoms, 300 k-points, 150-point k-mesh for the optics, 180 bands, k·p interpolation between the k-points): 5.2 min on 4 vCPUs (Intel Xeon)."]}}